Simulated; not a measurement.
{"film": "amorphous In–Zn oxide (In:Zn = 5:1)", "defect": "one added H", "method": "Plane-wave PAW DFT in VASP 6.6.1, with the potentials In_d, Ga_d_GW, Zn, O and H, at 450 eV, in a periodic amorphous cell of about 72 metal atoms, made self-consistent at the one k-point (¼, ¼, ¼). Each run begins with a rough one in PBEsol, which in a charged cell gives a BRMIX warning, as it starts from neutral atoms. Every run is a single point at a structure that r²SCAN relaxed in our DFT code, in a cell that a learned potential had quenched. A defect's structure is a minimum from a search about one site. It needn't be the lowest there, nor its charge the stable one. The cell has one defect for about 100 O, and a uniform background cancels any charge. Its O are matched to the perfect film's by the least movement, which also names any vacant site, and a distance from the defect is from the nearest of that site and its H. r²SCAN and LAK are meta-GGAs, and HSE06 is a screened hybrid. A shift is a core electron's binding energy, as XPS sees it, less its element's mean in the perfect cell. An initial-state shift has no hole, and is that of the depth of r²SCAN's 1s level, for the metals too. A shift with the hole comes from the cost in total energy of taking an electron from one atom's O 1s, In 3d, Ga 2p or Zn 2p shell and out of the cell, while the valence electrons relax, without spin, and the atoms and the other core electrons are held. That cost less the 1s level's depth is set against its mean over eight O, or two atoms of that metal, drawn at random from the perfect cell, and the difference is added to the initial-state shift. A defect's cell is aligned with the perfect one on the levels of the half of the atoms that lie furthest from the defect. The atoms described are any hydroxyl's O, the nearest metal to any H on metal and, where electrons are trapped, the nearby metal or pair of metals whose spheres gain most s electrons in r²SCAN. Beside an H, those must also match the metals that hold the electrons in our DFT code. If that leaves no O or no metal, the most changed one is added, which is that within 4 Å whose 1s level the defect moves most, up or down. In, Ga and Zn count as bonded to O within 2.65, 2.35 and 2.5 Å, and to H within 2.45, 2.2 and 2.25, and H to O within 1.3.", "film's_making": "The film is modelled by 7 cubic, periodic and stoichiometric cells of 174 atoms, with no surface and no hydrogen of their own. A learned potential cooled each from a melt, at 30 K/ps from 1,900 to 700 K, at no pressure. Most compositions were cooled more slowly, but those like this one then tend to crystallise. 1 more of this film's cells was dropped for beginning to crystallise. r²SCAN relaxed the cells to zero pressure, though a cube keeps a shear stress of about 1 GPa, and aged them: it put a vacancy (neutral, and +2) or a proton at each O, or a hydride beside each metal atom, relaxed, undid that and relaxed again, and kept any form that was over 0.04 eV lower with no O–O or metal–metal bond. A wider search can still find lower ones. A sputtered or ALD film isn't made so, and its structure may differ.", "known_errors": "An initial-state shift can have the wrong sign beside a defect: in our first 450 or so defects, r²SCAN's hole added 0.4 to 1.0 eV at a hydroxyl, and took 0.3 to 1.0 eV from a metal with trapped electrons, 0.2 ± 0.1 from a hydride's metal and 0.1 ± 0.2 from an O beside a vacancy. Beside a charged defect that was alone, with no free carriers, the shifts would be roughly 0.2 eV higher for each positive charge and lower for each negative one, which can be 100% of them, and that isn't added. The few drawn atoms leave the zero of the shifts with a hole unsure by about 0.04 eV, or 8% of a shift of 0.5 eV. In five defects' cells, a cutoff of 600 eV or four k-points moved r²SCAN's shifts by at most 0.01 eV, or 2% of their mean size. Between gases, such shifts were within about 5% of those of PySCF with all electrons, though each metal had only two or three gases. No larger cell was tried, and no second code has repeated a film.", "lab_check": "Against hydroxyls' measured O 1s shifts in eight crystalline hydroxides and oxyhydroxides, r²SCAN's were 14% (0.16 eV) off on average, mostly too small, which passes our bar of 25%. LAK's and HSE06's were 12% off. In amorphous InGaZnO₄, ZnGa₂O₄ and ZnAl₂O₄, seven separations of O 1s from a metal's line, less the same in that metal's own oxide, were 92% (0.23 eV) off in r²SCAN, which misses that bar, though the sources themselves scatter by 0.1 to 0.3 eV. The shifts of metal–metal bonds in GaSe and InSe had the right sign and were 33% too small, but are too few for a test. No shift at a vacancy or a hydride was checked.", "series": "XPS shifts: added H atoms in amorphous In–Zn oxide (In:Zn = 5:1)", "cell": {"name": "cell 7, site 167", "atoms_with_no_defect": "In60 Zn12 O102", "side_Å": 13.26, "film's_density_g/cm³": 6.63}, "charge": "−1", "hydrogen_is": "H on metal", "atoms_within_4_Å_of_the_defect_or_described_below,_by_their_numbers_in_this_cell,_xyz_in_Å": "H 174: 0.00 0.00 0.00; In 59: -0.12 1.33 1.30; In 9: -0.77 -0.90 -1.64; O 126: 0.71 -2.25 0.65; O 167: -1.73 1.06 -1.50; Zn 63: 2.11 -1.08 1.22; O 160: 0.82 2.56 -0.56; O 152: 1.90 0.84 1.84; O 84: -1.36 -0.15 2.47; O 164: 1.01 -0.13 -2.66; In 25: 2.16 1.12 -1.56; O 81: -2.58 -1.51 -0.65; O 128: 3.16 -0.15 -0.27; O 74: -1.99 2.44 1.04; In 5: -2.89 -1.41 1.41; O 119: 0.36 -2.75 -2.16; In 43: -0.94 3.00 -1.71; Zn 61: -3.35 1.38 -0.37; O 124: -0.04 2.42 3.17", "about_this_form": ["This form came from a search for H on metal, which usually isn't the lowest at this charge: in r²SCAN a hydroxyl beside a metal–metal bond is often lower.", "The film doesn't go back once this defect is undone, so its changes include a lasting rearrangement."], "atoms": [{"line": "O 1s of atom 124", "is": "the most changed O within 4 Å", "neighbours_(and_how_many_O_each_metal_has)": "In at 2.08 Å (5 O), In at 2.14 Å (5 O), In at 2.17 Å (5 O)", "from_the_defect_Å": 3.99, "in_the_perfect_film": "Zn at 2.05 Å (4 O), In at 2.15 Å (5 O), In at 2.17 Å (5 O), In at 2.35 Å (6 O)", "moved_from_there_Å": 0.57, "initial-state_shift_in_r²SCAN_eV": -0.21, "of_which_the_change_from_the_perfect_film_eV": -0.42, "shift_with_the_hole_eV": {"r²SCAN": -0.34, "LAK": -0.34, "HSE06": -0.34}}, {"line": "In 3d of atom 59", "is": "the nearest metal to an H on metal", "neighbours": "O at 2.15, 2.17, 2.19, 2.26 and 2.42 Å; H at 1.86 Å; nearest metal In at 3.28 Å", "from_the_defect_Å": 1.86, "in_the_perfect_film": "O at 2.04, 2.07, 2.18, 2.28, 2.35 and 2.44 Å; nearest metal Zn at 3.14 Å", "moved_from_there_Å": 0.19, "initial-state_shift_in_r²SCAN_eV": 0.08, "of_which_the_change_from_the_perfect_film_eV": 0.28, "shift_with_the_hole_eV": {"r²SCAN": -0.18, "LAK": -0.2, "HSE06": -0.21}}], "other_atoms_within_4_Å": {"columns": "the atom (and its neighbours), its distance from the defect in Å, its initial-state shift in r²SCAN, and the change in that from the perfect film, in eV", "rows": ["In 9 (5 O and 1 H, was 6 O) 2.03 -0.46 -0.10", "O 126 (In2Zn, was In3Zn) 2.44 -0.66 -0.33", "O 167 (In3Zn) 2.53 -0.61 -0.42", "Zn 63 (5 O) 2.67 -0.49 0.09", "O 160 (In4) 2.74 0.48 0.30", "O 152 (In2Zn2, was InZn2) 2.77 -0.35 0.15", "O 84 (In4) 2.83 0.25 0.06", "O 164 (In3) 2.85 -0.48 0.05", "In 25 (5 O) 2.89 -0.12 0.07", "O 81 (In3, was In3Zn) 3.06 -0.54 -0.30", "O 128 (In3Zn) 3.18 -0.21 0.23", "O 74 (In3Zn, was In3) 3.32 -0.14 0.28", "In 5 (5 O) 3.51 -0.03 -0.10", "O 119 (In3Zn) 3.51 -0.02 0.04", "In 43 (4 O, was 5 O) 3.58 0.23 -0.05", "Zn 61 (5 O) 3.65 -0.08 -0.12"]}, "initial-state_shifts_in_r²SCAN_of_the_cell's_102_O": {"mean_change_from_the_perfect_film_of_the_11_within_4_Å_eV": -0.03, "greatest_eV": {"here": 0.65, "at_the_same_sites_in_the_perfect_film": 0.73}, "number_over_+0.8_eV": {"here": 0, "at_the_same_sites_in_the_perfect_film": 0}}, "rough_addition_to_the_shifts_beside_the_defect_if_it_were_alone,_with_no_background_or_free_carriers,_as_a_point_charge_in_the_film's_calculated_static_permittivity_eV": -0.16, "mean_seconds_for_one_hole_on_16_vCPUs,_with_the_last_two_starting_from_r²SCAN's_orbitals": {"the start in PBEsol": 196, "r²SCAN": 313, "LAK": 464, "HSE06": 2173}, "run_times": ["r²SCAN ground state, with core levels and field gradients, in VASP, 2 runs (174 to 175 atoms): 468 to 538 s each on 16 vCPUs (AMD EPYC, Intel Xeon).", "single points with a core hole in r²SCAN, then LAK, then HSE06, in VASP, 2 runs (175 atoms): 2,732 to 3,563 s each on 16 vCPUs (AMD EPYC, Intel Xeon).", "LAK ground state, with core levels and field gradients, in VASP (175 atoms): 660 s on 16 vCPUs (Intel Xeon).", "HSE06 ground state, with core levels and field gradients, in VASP (175 atoms): 2,545 s on 16 vCPUs (Intel Xeon)."]}